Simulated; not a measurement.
{"formula": "Am2O2At", "space_group": "C2/m", "property": "orbital make-up of the electronic states", "method": {"name": "r²SCAN, with Löwdin's projections of the states", "program": "our DFT code", "known_error": "In our tests on 61 crystals, our DFT code and VASP agreed within 0.05 eV on a centre and 1 point on a share nine times in ten, but another choice of orbitals often changes a share by 10 to 60% of itself, and typically moves a centre by 0.1 eV, or by 0.3 for an early metal's d and 0.7 for a metal's p."}, "notes": ["Our DFT code projects the states on free atoms' orbitals, made orthogonal by Löwdin's method, and our own script averages over energy, so counts and shares are approximate.", "A shell's centre is the mean energy of the middle 80% of its filled states, over all its element's atoms, and its marks are the means around their 10% and 90% points. Its count includes its share of the bonds, so a formally empty shell has one too.", "What a shell has below the lowest energy that is counted, as in the 2s bands of N, O and F, is left out, so its count can be short.", "Energies are from the Fermi level, and states are counted down to −12 eV. A shell may have gaps between its marks, so its centre is a mean and needn't be a level. Weight in a distant band can pull a mark far out, and the centre too.", "In reality the 5f states of Am are much changed by spin–orbit coupling and by correlation, which are left out, so their figures are only a rough guide.", "Densities of states are of both spins, and are converged to about 5%, except beside narrow peaks and in dips. Those at the Fermi level are averaged over about 0.1 eV, so beside a steep edge they take in its tail.", "The rest of the states lies in shells that aren't named, such as most elements' outer s, or in no orbital, as between the atoms. Most metals' empty p shells aren't projected on, so their neighbours' counts and shares take in part of that weight.", "The d shell of Am is wide enough to take in part of the neighbours' states, so its weight in the filled states and at the Fermi level can be too high.", "These states are calculated without spin–orbit coupling, which would split At 6p.", "The remaining notes are on the crystal's structure and ground state.", "Nearly all the compounds of Am and At from which the hull is built are copies of like elements' compounds, so a missing competing phase is likelier than usual.", "Spin–orbit coupling, left out unless a result names it, is strong in At. In our r²SCAN tests it raised four astatides' formation energies by 0.2 eV per At atom, lowered KAtF₄'s by as much, and narrowed the astatides' gaps by up to 0.9 eV.", "A partly filled 5f shell has several states in r²SCAN, and a calculation can end in one that is up to 0.1 eV per atom above the lowest, with another gap and another ranking of the magnetic orders. In our tests, r²SCAN's volumes for metals with moments on americium ran from 4 to 15% too large. In our tests against measurement, r²SCAN bound trivalent americium too weakly, by about 0.8 eV for each Am atom, and tetravalent by 0.4. So it can make americium divalent where it really isn't.", "The ground state's moments on americium are the spins alone, without the orbital moments that spin–orbit coupling brings. In trivalent americium, the usual kind, the orbital moment cancels the spin, so americium may really have no moment.", "DFT can miss strong correlation in the 5f bands of americium, so the real states at the Fermi level may be quite different.", "Without a U, r²SCAN can turn an insulating oxide or halide with moments into a metal.", "r²SCAN can give a metal moments that are too large, or that the real one lacks, and can choose the wrong order."], "caution": "The crystal's structure or ground state is in some doubt; see the notes after the results.", "structure": {"cell": {"a": 12.873, "b": 4.071, "c": 10.037, "beta": 117.37}, "sites": [["Am", "4i", 0.0141, 0, 0.2736], ["Am", "4i", 0.3423, 0, 0.9423], ["O", "4i", 0.1569, 0, 0.9418], ["O", "4i", 0.4705, 0, 0.835], ["At", "4i", 0.3266, 0, 0.3778]], "relaxed_in": "r²SCAN", "starting_structure": "a guess, made by putting other elements into another crystal's structure, with its cell estimated from like compounds, by learned potentials and a fit to DFT's volumes"}, "values": {"filled_shells": {"Am 6d": {"electrons_per_atom": 1.2, "centre_eV": -4.64, "lower_mark_eV": -5.7, "upper_mark_eV": -1.8}, "Am 5f": {"electrons_per_atom": 6.6, "centre_eV": -0.68, "lower_mark_eV": -1.9, "upper_mark_eV": -0.3}, "O 2p": {"electrons_per_atom": 4.7, "centre_eV": -4.63, "lower_mark_eV": -5.6, "upper_mark_eV": -3.7}, "At 6p": {"electrons_per_atom": 5.1, "centre_eV": -3.98, "lower_mark_eV": -5.3, "upper_mark_eV": -2.9}}, "states_at_the_fermi_level_per_eV_per_atom": 0.41, "mean_states_per_eV_per_atom_in_ranges_from_the_fermi_level": {"−1.5 to 0 eV": 1.73, "−0.3 to 0 eV": 1.17, "0 to 0.3 eV": 0.61, "0 to 1.5 eV": 0.17}, "shares_at_the_fermi_level_percent": {"Am 5f": 86, "O 2p": 6, "Am 6d": 5, "At 6p": 1, "the rest": 2}, "states_at_the_fermi_level_per_eV_per_atom_of_its_element": {"Am 6d": 0.047, "Am 5f": 0.88, "O 2p": 0.066, "At 6p": 0.03}}, "ground_state": {"method": "r²SCAN", "program": "our DFT code", "energy_above_hull_meV_per_atom": 0, "magnetic_order": "ferromagnetic"}, "notes_on_the_results": {"notes": ["Within 1.5 eV of the Fermi level the density of states, per eV and atom and averaged over about 0.1 eV, is highest (3.92) at −0.55 eV. It stays above half of that from −0.88 to −0.33 eV. Unaveraged, it is under 0.002, as in a gap or a very light band, from about +0.33 to +0.67 eV.", "The remaining notes are on the crystal's structure and ground state.", "Spin–orbit coupling takes the ground state's density of states at the Fermi level from 0.41 to 0.94 per eV per atom. So large a change may come from a sharp peak, and is then unreliable."]}, "run_times": {"this_property": ["Our DFT code, r²SCAN single point with density of states (10 atoms, 10×10×10 k-mesh, 18×18×18 k-mesh for the density of states, spin-polarised): 9.9 min on 16 vCPUs (Intel Xeon)."]}}